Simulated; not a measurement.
{"subject": "4H-SiC with N on 2.08% of the Si sites (1.0×10²¹ cm⁻³)", "series": ["Dopants on 2.08% of the Si sites of 4H-SiC (1.0×10²¹ cm⁻³)", "N on Si in 4H-SiC"], "host": {"name": "4H-SiC", "space_group": "P6_3mc", "conventional_vectors_ang": {"a": [1.539, -2.665, 0.0], "b": [-3.078, 0.0, 0.0], "c": [0.0, 0.0, -10.077]}, "about": "Its lattice was relaxed beforehand in our DFT code, with r²SCAN.", "conduction_edge_at": "M", "valence_edge_at": "Γ"}, "cell": {"about": "One neutral dopant in a periodic cell with the undoped lattice, so the dopants form an ordered array, all of them substitutional, with no pairs, clusters or compensating defects. It doesn't show whether so much can be dissolved, or how much of it would be active in a real sample. In particular, one neutral dopant can't form a negative DX centre by taking another's electron.", "formula": "Si47C48N", "nearest_dopants_apart_ang": 10.1, "vectors_ang": [[0.0, 0.0, -10.077], [-9.233, -5.331, 0.0], [-9.233, 5.331, 0.0]]}, "structure": {"method": "r²SCAN in VASP 6.6.1 (our patched build), on a k-mesh of 3×3×3, through Γ, with our own optimiser. PBEsol first relaxed 12 starts with no symmetry in a cell of 72 atoms: the dopant on each of the 2 distinct sites, and on the best one or two, with its neighbours moved out or in, with a bond broken in either of two ways, and shaken. r²SCAN then relaxed the lowest few there, each with the symmetry that it nearly had, and the best once more with no symmetry and a bond stretched. The lowest, and up to three others that might be lower at this concentration, were then relaxed in this cell. A form with less symmetry is taken only if it's lower by about 0.03 eV. In r²SCAN, a dopant whose valence differs from the replaced atom's began with a moment, and unless one is given lost it, or was lower without it. A hybrid's own relaxation, which wasn't run, might trap a carrier that this leaves free.", "site": "Si 2b, beside 4 C (hexagonal)", "point_group": "3m", "keeps_the_site's_symmetry": true, "dopant's_move_ang": 0.34, "bonds_ang": ["C 1.598", "C 1.598", "C 1.598", "C 2.419"], "moment_bohr_magnetons": 1.0, "the_replaced_atom's_bonds_ang": ["C 1.886", "C 1.886", "C 1.886", "C 1.895"], "atoms_near_the_dopant_ang": ["N 0.000 0.000 0.000", "C 1.357 0.783 -0.317", "C -1.357 0.783 -0.317", "C 0.000 -1.567 -0.317", "C 0.000 0.000 2.419", "Si 1.518 0.876 -2.211", "Si -1.518 0.876 -2.211", "Si 0.000 -1.753 -2.211", "Si -3.012 -0.026 0.347", "Si 1.528 -2.596 0.347", "Si -1.528 -2.596 0.347", "Si 1.484 2.621 0.347", "Si -1.484 2.621 0.347", "Si 3.012 -0.026 0.347", "C 1.546 -0.893 -2.827", "C -1.546 -0.893 -2.827", "C 0.000 1.785 -2.827", "Si 1.531 0.884 2.867", "Si -1.531 0.884 2.867", "Si 0.000 -1.768 2.867", "C 3.089 -1.784 -0.296", "C -3.089 -1.784 -0.296", "C 0.000 3.567 -0.296", "C -3.070 -0.002 2.234", "C 1.537 -2.658 2.234", "C -1.537 -2.658 2.234", "C 1.533 2.660 2.234", "C -1.533 2.660 2.234", "C 3.070 -0.002 2.234", "Si 3.080 -1.778 -2.186", "Si -3.080 -1.779 -2.186", "Si 0.000 3.557 -2.186"], "other_forms": [{"energy_over_it_eV": -0.03, "site": "Si 2a, beside 4 C (quasi-cubic)", "point_group": "m", "keeps_the_site's_symmetry": false, "dopant's_move_ang": 0.32, "bonds_ang": ["C 1.595", "C 1.595", "C 1.596", "C 2.415"], "moment_bohr_magnetons": 1.0}, {"energy_over_it_eV": -0.01, "site": "Si 2b, beside 4 C (hexagonal)", "point_group": "m", "keeps_the_site's_symmetry": false, "dopant's_move_ang": 0.34, "bonds_ang": ["C 1.593", "C 1.593", "C 1.599", "C 2.438"], "moment_bohr_magnetons": 1.0}, {"energy_over_it_eV": 0.43, "site": "Si 2a, beside 4 C (quasi-cubic)", "point_group": "3m", "keeps_the_site's_symmetry": true, "dopant's_move_ang": 0.03, "bonds_ang": ["C 1.719", "C 1.789", "C 1.789", "C 1.789"], "moment_bohr_magnetons": 0.93}], "notes": ["Another site or form lies close, and the other methods might prefer it."]}, "lattice_strain": {"method": "r²SCAN in VASP 6.6.1 (our patched build): the doped cell's stress, less the undoped cell's and corrected for the plane waves' cutoff and the forces left on its atoms, over the host's stiffness. This is the strain that would free the cell, to first order, averaged over the dopant's orientations. It includes the free carriers' own effect. The bands below are at the undoped lattice, and the gap's further change is the undoped host's under this strain, in r²SCAN.", "known_error": "Against measured lattices, for 17 dopants in Si, Ge, diamond, GaAs, GaSb and two oxides, the median error in the strain over the dopants' density was 0.25 Å³, or 9%, with every sign right, which passed our check. In those oxides, Nb's in SrTiO₃ was 1% too large, and Sn's in In₂O₃ 37% too small. It has no layered host.", "mean_linear_strain_percent": -0.178, "by_axis_percent": {"across c": -0.396, "along c": 0.258}, "linear_strain_over_the_dopants'_density_ang3": -1.76, "gap's_further_change_eV": -0.038}, "bands": {"method": "Each method is a self-consistent run in VASP 6.6.1 (our patched build) on the structure above, with a Gaussian smearing of 0.08 eV and no spin–orbit coupling. Our own script unfolds its orbitals by projecting them on the host's Bloch states. A doped cell's band edge is where most of the weight of the host's edge state has gone, so the dopant's own states may lie in the gap beyond it. Where the dopant splits degenerate states, an edge or valley is the mean of those that fold onto one k-point of the cell. Changes are from the same cell with no dopant, and an edge's own shift is against the mean potential at the cores of the host's atoms beyond the dopant's neighbours. A share on an atom is that of the weight within all the atoms' spheres. Carriers count as free where over half of their orbital (or 35%, if that gives a whole number of them) lies on the host's few states nearest the edge, or nearly all on its nearest dozen, and the edge itself holds some. Two filled orbitals that share one such state evenly count as one. The plane waves reach 430 eV, with the PAW files C_GW, N_GW and Si_GW. The array folds host states near the conduction edge onto each other, and the dopant's self-consistent potential mixes them. The scattering potential is the root-mean-square matrix element between those that first become nearly level, about 0.00 eV from the edge and 1.18 Å⁻¹ apart, times the cell's volume. Where a second band is nearly level at the same wavevector, the mean includes the element with it too, which may be zero by symmetry. In the Born approximation the rate of scattering between them goes as its square. It isn't a mobility, and says nothing of scattering between other states. It's left out where the dopant mixes them strongly with further levels. Levels are from the doped cell's valence edge, and their ranges are over the k-points that were run. The dopant's own are the states with over a quarter of their weight on it, within the energies that were looked at.", "known_error": "Which of a dopant's carriers are bound, and its own levels, weren't checked against measurements, and one dopant in a cell can't be a mixture of charge states. Mo on 6.25% of In₂O₃'s In sites has no free electrons here in HSE06, though measured Mo-doped films have 2 to 5×10²⁰ cm⁻³. In our tests on F in ZnO and Al in Si, a cutoff of 620 eV with finer grids moved the meta-GGAs' change of gap, Fermi level and mass by at most 1%. For Al in 54 atoms of Si, a finer k-mesh moved HSE06's by 3%, 1% and under 1%. The array's shape matters. For 147 dopants in two shapes of cell, scaled to one concentration, r²SCAN's change of gap differed by a median of 0.012 eV (28% of it), and for one in ten by over 0.04 eV, or more than its own size.", "HSE06, a screened hybrid": {"k_mesh": "2×2×2, shifted off Γ", "spin": "It was started with a moment, and the array's moments are all parallel. An edge's level is the two spins' mean.", "outcome": "It gives no free carriers.", "moment_bohr_magnetons": {"cell": 1.0, "in_the_dopant's_sphere": 0.22, "in_its_neighbours'": 0.29}, "undoped_gap_eV": 3.136, "gap_change_eV": 0.075, "conduction_edge": {"shift_eV": 0.06, "weight_kept_percent": 96, "on_the_dopant_percent": 1.4, "split_in_the_majority_spin_between": [{"shift_eV": -0.058, "weight_percent": 25}, {"shift_eV": 0.087, "weight_percent": 65}], "minority_spin_over_majority_eV": 0.015}, "valence_edge": {"shift_eV": -0.015, "weight_kept_percent": 97, "on_the_dopant_percent": 0.3, "minority_spin_over_majority_eV": 0.013}, "gap_between_the_cell's_filled_and_empty_bands_at_the_k_points_run_eV": 1.879, "conduction_band_at_the_level_that_one_electron_for_each_dopant_would_reach": {"slope_over_the_undoped_band's": 0.97, "at_each_pair_of_k_points": [0.98, 0.96], "with_only_the_seven_nearest_put_down_to_the_array": 0.97, "with_the_array's_own_slowing": 0.97, "weight_kept_percent": 94, "on_the_dopant_percent": 2.9, "mostly_in_its_shell": "s", "on_the_replaced_atom_when_undoped_percent": 1.5}, "scattering_potential_for_electrons_eV_ang3": 27.0, "impurity_bands_in_the_gap": [{"spin": "minority", "range_at_its_few_k_points_eV": [0.29, 0.51], "on_the_dopant_percent": 22, "on_its_neighbours_percent": 25, "can_hold_electrons": 1}, {"spin": "majority", "range_at_its_few_k_points_eV": [0.93, 0.96], "on_the_dopant_percent": 33, "on_its_neighbours_percent": 33, "can_hold_electrons": 1}, {"spin": "minority", "range_at_its_few_k_points_eV": [2.84, 2.9], "on_the_dopant_percent": 27, "on_its_neighbours_percent": 32, "can_hold_electrons": 1}], "dopant's_own_levels": [{"shell": "p", "spin": "majority", "range_at_its_few_k_points_eV": [0.96, 0.96], "on_the_dopant_percent": 33}, {"shell": "p", "spin": "minority", "range_at_its_few_k_points_eV": [2.84, 2.86], "on_the_dopant_percent": 27}], "energies_looked_at_eV": [-1.0, 6.7], "notes": ["The cell's own gap is narrower than that between these edges, since other states lie between them.", "Its k-mesh is too coarse to give a wide band's mean level or filling, and may part one such band into several entries."]}, "r²SCAN, a meta-GGA": {"k_mesh": "5×5×5, through Γ", "spin": "It was started with a moment, and the array's moments are all parallel. An edge's level is the two spins' mean.", "outcome": "It gives no free carriers.", "moment_bohr_magnetons": {"cell": 1.0, "in_the_dopant's_sphere": 0.22, "in_its_neighbours'": 0.28}, "undoped_gap_eV": 2.605, "gap_change_eV": 0.064, "conduction_edge": {"shift_eV": 0.051, "weight_kept_percent": 95, "on_the_dopant_percent": 1.7, "split_in_the_majority_spin_between": [{"shift_eV": -0.114, "weight_percent": 21}, {"shift_eV": 0.084, "weight_percent": 65}, {"shift_eV": 0.128, "weight_percent": 9}], "minority_spin_over_majority_eV": 0.014}, "valence_edge": {"shift_eV": -0.013, "weight_kept_percent": 97, "on_the_dopant_percent": 0.3, "minority_spin_over_majority_eV": 0.012}, "gap_between_the_cell's_filled_and_empty_bands_at_the_k_points_run_eV": 1.169, "conduction_band_at_the_level_that_one_electron_for_each_dopant_would_reach": {"slope_over_the_undoped_band's": 0.97, "at_each_pair_of_k_points": [0.99, 0.95], "with_only_the_seven_nearest_put_down_to_the_array": 0.97, "with_the_array's_own_slowing": 0.97, "weight_kept_percent": 93, "on_the_dopant_percent": 3.6, "mostly_in_its_shell": "s", "on_the_replaced_atom_when_undoped_percent": 1.5}, "scattering_potential_for_electrons_eV_ang3": 35.0, "impurity_bands_in_the_gap": [{"spin": "minority", "mean_eV": 0.27, "range_eV": [0.11, 0.47], "filled_percent": 100, "on_the_dopant_percent": 22, "on_its_neighbours_percent": 26, "can_hold_electrons": 1}, {"spin": "majority", "mean_eV": 1.01, "range_eV": [1.0, 1.02], "filled_percent": 100, "on_the_dopant_percent": 35, "on_its_neighbours_percent": 32, "can_hold_electrons": 1}, {"spin": "minority", "mean_eV": 2.23, "range_eV": [2.19, 2.28], "filled_percent": 0, "on_the_dopant_percent": 28, "on_its_neighbours_percent": 32, "can_hold_electrons": 1}], "dopant's_own_levels": [{"shell": "p", "lies": "in the gap", "spin": "majority", "mean_eV": 1.01, "range_eV": [1.0, 1.02], "filled_percent": 100, "on_the_dopant_percent": 35}, {"shell": "p", "lies": "in the gap", "spin": "minority", "mean_eV": 2.23, "range_eV": [2.19, 2.28], "filled_percent": 0, "on_the_dopant_percent": 28}], "energies_looked_at_eV": [-0.9, 6.2], "notes": ["The cell's own gap is narrower than that between these edges, since other states lie between them."]}, "TASK, a meta-GGA made for band gaps": {"k_mesh": "5×5×5, through Γ", "spin": "It was started with a moment, and the array's moments are all parallel. An edge's level is the two spins' mean.", "outcome": "It gives no free carriers.", "moment_bohr_magnetons": {"cell": 1.0, "in_the_dopant's_sphere": 0.26, "in_its_neighbours'": 0.28}, "undoped_gap_eV": 2.954, "gap_change_eV": 0.06, "conduction_edge": {"shift_eV": 0.052, "weight_kept_percent": 95, "on_the_dopant_percent": 2.1, "split_in_the_majority_spin_between": [{"shift_eV": -0.14, "weight_percent": 21}, {"shift_eV": 0.087, "weight_percent": 65}, {"shift_eV": 0.173, "weight_percent": 9}], "minority_spin_over_majority_eV": 0.013}, "valence_edge": {"shift_eV": -0.007, "weight_kept_percent": 97, "on_the_dopant_percent": 0.3, "minority_spin_over_majority_eV": 0.023}, "gap_between_the_cell's_filled_and_empty_bands_at_the_k_points_run_eV": 1.166, "impurity_bands_in_the_gap": [{"spin": "minority", "mean_eV": 0.28, "range_eV": [0.1, 0.5], "filled_percent": 100, "on_the_dopant_percent": 20, "on_its_neighbours_percent": 27, "can_hold_electrons": 1}, {"spin": "majority", "mean_eV": 1.1, "range_eV": [1.09, 1.11], "filled_percent": 100, "on_the_dopant_percent": 34, "on_its_neighbours_percent": 33, "can_hold_electrons": 1}, {"spin": "minority", "mean_eV": 2.32, "range_eV": [2.28, 2.35], "filled_percent": 0, "on_the_dopant_percent": 29, "on_its_neighbours_percent": 33, "can_hold_electrons": 1}], "dopant's_own_levels": [{"shell": "p", "lies": "in the gap", "spin": "majority", "mean_eV": 1.1, "range_eV": [1.09, 1.11], "filled_percent": 100, "on_the_dopant_percent": 34}, {"shell": "p", "lies": "in the gap", "spin": "minority", "mean_eV": 2.32, "range_eV": [2.28, 2.35], "filled_percent": 0, "on_the_dopant_percent": 29}], "energies_looked_at_eV": [-1.0, 6.5], "notes": ["The cell's own gap is narrower than that between these edges, since other states lie between them."]}, "LAK, a meta-GGA made for gaps and bonding": {"k_mesh": "5×5×5, through Γ", "spin": "It was started with a moment, and the array's moments are all parallel. An edge's level is the two spins' mean.", "outcome": "It gives no free carriers.", "moment_bohr_magnetons": {"cell": 1.0, "in_the_dopant's_sphere": 0.23, "in_its_neighbours'": 0.28}, "undoped_gap_eV": 3.008, "gap_change_eV": 0.061, "conduction_edge": {"shift_eV": 0.049, "weight_kept_percent": 95, "on_the_dopant_percent": 1.8, "split_in_the_majority_spin_between": [{"shift_eV": -0.133, "weight_percent": 20}, {"shift_eV": 0.082, "weight_percent": 65}, {"shift_eV": 0.127, "weight_percent": 10}], "minority_spin_over_majority_eV": 0.014}, "valence_edge": {"shift_eV": -0.012, "weight_kept_percent": 97, "on_the_dopant_percent": 0.3, "minority_spin_over_majority_eV": 0.016}, "gap_between_the_cell's_filled_and_empty_bands_at_the_k_points_run_eV": 1.286, "conduction_band_at_the_level_that_one_electron_for_each_dopant_would_reach": {"slope_over_the_undoped_band's": 0.99, "at_each_pair_of_k_points": [1.0, 0.98], "with_only_the_seven_nearest_put_down_to_the_array": 0.98, "with_the_array's_own_slowing": 0.99, "weight_kept_percent": 93, "on_the_dopant_percent": 3.7, "mostly_in_its_shell": "s", "on_the_replaced_atom_when_undoped_percent": 1.6}, "scattering_potential_for_electrons_eV_ang3": 38.0, "impurity_bands_in_the_gap": [{"spin": "minority", "mean_eV": 0.3, "range_eV": [0.15, 0.5], "filled_percent": 100, "on_the_dopant_percent": 23, "on_its_neighbours_percent": 26, "can_hold_electrons": 1}, {"spin": "majority", "mean_eV": 1.12, "range_eV": [1.11, 1.13], "filled_percent": 100, "on_the_dopant_percent": 35, "on_its_neighbours_percent": 33, "can_hold_electrons": 1}, {"spin": "minority", "mean_eV": 2.45, "range_eV": [2.42, 2.49], "filled_percent": 0, "on_the_dopant_percent": 28, "on_its_neighbours_percent": 34, "can_hold_electrons": 1}], "dopant's_own_levels": [{"shell": "p", "lies": "in the gap", "spin": "majority", "mean_eV": 1.12, "range_eV": [1.11, 1.13], "filled_percent": 100, "on_the_dopant_percent": 35}, {"shell": "p", "lies": "in the gap", "spin": "minority", "mean_eV": 2.45, "range_eV": [2.42, 2.49], "filled_percent": 0, "on_the_dopant_percent": 28}], "energies_looked_at_eV": [-0.9, 6.6], "notes": ["The cell's own gap is narrower than that between these edges, since other states lie between them."]}, "agreement": "The methods agree on the number of free carriers. At the undoped lattice the gap widens in HSE06, r²SCAN, TASK and LAK."}, "run_times": ["PBEsol relaxation of a doped cell in VASP, 12 runs (72 atoms): 264 to 1,174 s each on 8 vCPUs (AMD EPYC, Intel Xeon).", "r²SCAN relaxation of a doped cell in VASP, 10 runs (72 to 96 atoms): 530 to 2,623 s each on 32 vCPUs (AMD EPYC, Intel Xeon).", "r²SCAN stress of the doped cell in VASP (96 atoms): 2,258 s on 32 vCPUs (AMD EPYC).", "r²SCAN stress of the undoped cell in VASP (96 atoms): 1,044 s on 32 vCPUs (AMD EPYC).", "r²SCAN bands of the doped cell in VASP (96 atoms): 1,775 s on 32 vCPUs (AMD EPYC).", "r²SCAN bands of the undoped cell in VASP (96 atoms): 635 s on 32 vCPUs (AMD EPYC).", "TASK bands of the doped cell in VASP (96 atoms): 1,800 s on 32 vCPUs (AMD EPYC).", "TASK bands of the undoped cell in VASP (96 atoms): 754 s on 32 vCPUs (AMD EPYC).", "LAK bands of the doped cell in VASP (96 atoms): 1,047 s on 32 vCPUs (AMD EPYC).", "LAK bands of the undoped cell in VASP (96 atoms): 668 s on 32 vCPUs (AMD EPYC).", "HSE06 bands of the doped cell in VASP (96 atoms): 4,647 s on 32 vCPUs (Intel Xeon).", "HSE06 bands of the undoped cell in VASP (96 atoms): 3,834 s on 32 vCPUs (AMD EPYC)."]}